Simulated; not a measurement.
{"formula": "Ta2Se", "space_group": "P4/nmm", "property": "vacancy", "of": {"defect": "Ta vacancy", "site": ["Ta", "2c", 0.25, 0.25, 0.7605], "charge": 0}, "method": {"name": "r²SCAN+rVV10 supercell, relaxed in a fixed cell", "program": "dft", "known_error": "In 25 pure metals the vacancy's energy was 0.3 eV from the measured one on average and up to 1.1 eV off; no alloy or metallic compound was checked, and of magnetic compounds only two oxides, whose O vacancies were 0.3 and 0.9 eV too high."}, "notes": ["It is in a supercell of 48 atoms that repeats every 9.5 Å.", "In the compound the chemical potential of Ta is at most its element's, and wherever it is lower, the vacancy costs less by as much.", "An element's sites are numbered in the order in which the structure lists them.", "The values leave out spin–orbit coupling."], "caution": "The crystal's structure or ground state is in some doubt; see the notes after the results.", "values": {"formation_energy_with_its_atom_put_in_its_element_eV": 0.67, "the_same_with_no_atom_moved_eV": 1.07, "element_as": "bcc Ta (space group Im-3m)", "change_of_net_moment_muB": 0.0}, "structure": {"origin_choice": 2, "cell": {"a": 3.367, "c": 9.984}, "sites": [["Ta", "2c", 0.25, 0.25, 0.0763], ["Ta", "2c", 0.25, 0.25, 0.7605], ["Se", "2c", 0.25, 0.25, 0.3605]], "relaxed_in": "r²SCAN+rVV10", "starting_structure": "a measured one from the Crystallography Open Database"}, "ground_state": {"method": "r²SCAN+rVV10", "program": "dft", "energy_above_hull_meV_per_atom": 0, "magnetic_order": "none"}, "notes_on_the_results": {"notes": ["Of the sites that DFT relaxed, the cheapest is Ta2.", "Relaxing moves the nearest atoms: 4 Se by 0.05 Å inwards on average; 5 Ta by 0.03 Å inwards on average.", "A learned potential (PET-OMat) gave DFT its first guess, and found no other low minimum by pushing the atoms around this vacancy. A further site was relaxed only with that potential, which puts Ta1 higher, though it can misrank them.", "The remaining notes are on the crystal's structure and ground state.", "Learned potentials relaxed some other structures of this formula and put them higher, and DFT didn't calculate them, so one may still be lower."]}, "run_times": {"this_property": ["The learned potential PET-OMat, relaxations of a supercell with a vacancy (47 atoms, 2 defect positions): 16 s on 16 vCPUs (Intel Xeon).", "r²SCAN+rVV10 relaxation in a fixed cell, 2 runs (3×3×3 k-mesh): 1.8 min (48 atoms, 3 steps) and 3.3 min (47 atoms, 4 steps) on 16 vCPUs.", "r²SCAN+rVV10 single point, 4 runs (47 atoms): from 59 s (3×3×3 k-mesh) to 3.3 min (3×3×3 k-mesh, spin-polarised) on 16 vCPUs, summing to 9.5 min.", "r²SCAN+rVV10 single point, 2 runs (6 atoms): 5 s (216 k-points) and 21 s (1,200 k-points) on 4 vCPUs.", "Together these used 4.0 vCPU-hours.", "Its runs, timed or not, include those on the perfect crystal, but not any shared ones behind its element's energy."]}}